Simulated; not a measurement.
{"formula": "Na5Ni6O12", "space_group": "P1", "property": "band gap", "method": {"name": "HSE06, without phonons or spin–orbit coupling", "program": "dft", "known_error": "In our tests on 44 magnetic insulators of 3d metals, HSE06 missed the measured gap, mostly an edge of absorption, by 0.7 eV on average, and was usually too wide."}, "notes": ["Whether the gap is direct is left open, since the calculated cell is nearly 6 copies of a smaller one, whose bands it folds together.", "HSE06 can hold up moments and open a false gap in a compound that is really a metal, as many with one d electron or a mixed valence are.", "The remaining notes are on the crystal's structure and ground state.", "r²SCAN+U can choose the wrong magnetic order, or give one to a crystal that really has none.", "With a U, an order of the d orbitals can distort a crystal far more than it really does."], "structure": {"cell": {"a": 5.922, "b": 6.796, "c": 6.842, "alpha": 66.54, "beta": 76.74, "gamma": 67.33}, "sites": [["Na", "1a", 0, 0, 0], ["Na", "1a", 0.156, 0.3674, 0.6405], ["Na", "1a", 0.341, 0.685, 0.3158], ["Na", "1a", 0.5153, 0.0141, 0.9851], ["Na", "1a", 0.6772, 0.372, 0.6351], ["Ni", "1a", 0.0864, 0.1908, 0.3157], ["Ni", "1a", 0.2548, 0.521, 0.9822], ["Ni", "1a", 0.4173, 0.8578, 0.6491], ["Ni", "1a", 0.5891, 0.1862, 0.3133], ["Ni", "1a", 0.7592, 0.5201, 0.9806], ["Ni", "1a", 0.9193, 0.8565, 0.6469], ["O", "1a", 0.0466, 0.0864, 0.6176], ["O", "1a", 0.1293, 0.2894, 0.0141], ["O", "1a", 0.2254, 0.4111, 0.2821], ["O", "1a", 0.2915, 0.6303, 0.6783], ["O", "1a", 0.389, 0.7444, 0.956], ["O", "1a", 0.4136, 0.9852, 0.3427], ["O", "1a", 0.545, 0.087, 0.6146], ["O", "1a", 0.6289, 0.2923, 0.0122], ["O", "1a", 0.7541, 0.3929, 0.2858], ["O", "1a", 0.7817, 0.6362, 0.679], ["O", "1a", 0.8887, 0.744, 0.9466], ["O", "1a", 0.958, 0.967, 0.3467]], "relaxed_in": "r²SCAN+U (U = 2.4 eV on Ni)", "starting_structure": "a calculated one from the Materials Project"}, "values": {"band_gap_eV": 1.92, "gap_type": null, "least_direct_gap_eV": null, "sizes_of_the_largest_moments_within_atomic_spheres_μB": {"Ni": 0.89, "O": 0.14}}, "ground_state": {"method": "r²SCAN+U", "program": "dft", "energy_above_hull_meV_per_atom": 6, "band_gap_eV": 0.51, "magnetic_order": "ferrimagnetic", "kind_of_order_is_decided_in_this_method": false}, "notes_on_the_results": {"notes": ["The remaining notes are on the crystal's structure and ground state.", "The crystal's relaxation began in space group P-1 with 23 atoms in the primitive cell, and didn't keep that symmetry.", "Against the structure on which the magnetic orders were first compared, the lowest one's relaxation shifts atoms by up to 0.12 Å."]}, "run_times": {"this_property": ["HSE06 single point with band energies (23 atoms, 36 k-points, bands at 8 k-points, spin-polarised): 3.2 min on 16 vCPUs (Intel Xeon)."]}}